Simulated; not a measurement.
{"formula": "Ba2Fe7O18", "space_group": "P-1", "property": "magnetic ground state among collinear orders", "method": {"name": "r²SCAN+U (U = 2.5 eV on Fe)", "program": "dft", "known_error": "On oxides and halides with a U in our tests, it told rightly whether a magnet has a net moment or is an antiferromagnet in 158 of 184, missed measured ordered moments by 0.3 μB on average, and gave an order to 10 of 11 that really have none. Its competing phases and elements may have used one too. Put on one zero, their energies agreed within 0.13 meV per atom in nine of ten, but about one magnetic run in fifty ended in another state."}, "notes": ["The moments are spins alone, and a site's is that within a sphere whose radius is about 0.4 of its atom's shortest bond.", "A label such as Fe1 counts that element's sites, in the structure's order.", "In our tests on oxides, the gap in r²SCAN with a U missed measured ones by 0.5 eV on average, and was about as often too wide as too narrow."], "caution": "Some of these results are doubtful; see the notes after them.", "structure": {"cell": {"a": 6.666, "b": 6.906, "c": 7.205, "alpha": 94.31, "beta": 92.37, "gamma": 115.61}, "sites": [["Ba", "2i", 0.3157, 0.6893, 0.1323], ["Fe", "1a", 0, 0, 0], ["Fe", "2i", 0.1759, 0.8645, 0.6733], ["Fe", "2i", 0.1824, 0.3836, 0.6909], ["Fe", "2i", 0.4022, 0.2789, 0.3815], ["O", "2i", 0.0877, 0.7728, 0.4341], ["O", "2i", 0.0902, 0.2814, 0.9036], ["O", "2i", 0.1, 0.597, 0.7618], ["O", "2i", 0.1271, 0.15, 0.2532], ["O", "2i", 0.251, 0.9893, 0.9231], ["O", "2i", 0.2882, 0.1741, 0.6111], ["O", "2i", 0.3222, 0.512, 0.4806], ["O", "2i", 0.4682, 0.5602, 0.8061], ["O", "2i", 0.4966, 0.9074, 0.6652]], "relaxed_in": "r²SCAN+U (U = 2.5 eV on Fe)", "starting_structure": "a guess, made by putting other elements into another crystal's structure, and relaxing or resizing it with learned potentials"}, "values": {"magnetic_order": "antiferromagnetic", "kind_of_order_is_decided_in_this_method": true, "net_moment_μB_per_formula_unit": 0.0, "site_moments_μB": {"Fe1": [3.21, -3.21], "Fe2": [3.23, -3.23], "Fe3": [2.44, -2.44], "Fe4": [2.42, -2.42], "O1": [0.04, -0.04], "O2": [0.15, -0.15], "O3": [0.03, -0.03], "O4": [0.04, -0.04], "O6": [0.04, -0.04], "O8": [0.05, -0.05], "O9": [0.1, -0.1]}, "list_of_orders": [{"order": "the ground state's order (spins opposed in none of the Fe3–Fe4 pairs at 2.86 Å, all at 2.92 Å, all of the Fe1–Fe2 pairs at 2.93 Å, all of the Fe2–Fe3 pairs at 3.30 Å, all at 3.37 Å and all of the Fe1–Fe3 pairs at 3.43 Å)", "energy_meV_per_magnetic_atom": -27}, {"order": "spins opposed in none of the Fe3–Fe4 pairs at 2.86 Å, all at 2.92 Å, none of the Fe1–Fe2 pairs at 2.93 Å, all of the Fe2–Fe3 pairs at 3.30 Å, all at 3.37 Å and none of the Fe1–Fe3 pairs at 3.43 Å", "energy_meV_per_magnetic_atom": -21}, {"order": "spins opposed in none of the Fe3–Fe4 pairs at 2.86 Å, all at 2.92 Å, none of the Fe1–Fe2 pairs at 2.93 Å, all of the Fe2–Fe3 pairs at 3.30 Å, all at 3.37 Å and all of the Fe1–Fe3 pairs at 3.43 Å", "energy_meV_per_magnetic_atom": -18.8}, {"order": "spins opposed in all of the Fe3–Fe4 pairs at 2.86 Å, none at 2.92 Å, none of the Fe1–Fe2 pairs at 2.93 Å, all of the Fe2–Fe3 pairs at 3.30 Å, none at 3.37 Å and none of the Fe1–Fe3 pairs at 3.43 Å", "energy_meV_per_magnetic_atom": -18.7}, {"order": "parallel spins", "energy_meV_per_magnetic_atom": 0}]}, "ground_state": {"method": "r²SCAN+U", "program": "dft", "energy_above_hull_meV_per_atom": 142}, "notes_on_the_results": {"notes": ["By their coarse meshes of k-points, the list's energies can be several meV off.", "Spins are parallel out to 2.85 Å, and opposed in all of the Fe3–Fe4 pairs at 2.93 Å and in all of the Fe1–Fe2 pairs at 2.94 Å.", "This is the lowest state found from 56 collinear starts. The list's distances and energies, per Fe, are from rougher runs with fewer k-points, on the structure relaxed from parallel spins. With the two compared states relaxed and with the full k-points, this state lies 41 meV per Fe below parallel spins. The list leaves out further states, from −16.8 up.", "The electrons with a U may settle in several states, and this is the lowest that a search found in this cell."]}}